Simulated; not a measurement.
{"formula": "Rb2Mg3PaF12", "space_group": "R-3m", "property": "refractive index and optical absorption", "method": {"name": "r²SCAN by independent particles, moved to HSE06's gap, without excitons, local fields, phonons or spin–orbit coupling", "program": "dft", "known_error": "We have no test on magnets, and in our tests on 54 other crystals with direct gaps over 1.2 eV, it missed the refractive index measured below the gap by 3% on average."}, "notes": ["Spin–orbit coupling, which is left out, splits a partly filled f shell, and may change the gap and this spectrum markedly.", "The onsets share the error of HSE06's gap. We have no test on such magnets, and in our tests on four magnetic dioxides of actinides HSE06 missed the measured gap by 0.3 eV on average.", "Coordinates of k are in the reciprocal axes of the conventional cell.", "The remaining notes are on the crystal's structure and ground state.", "Few compounds of Pa have been made, so a missing competing phase is likelier than usual.", "A partly filled 5f shell has several states in r²SCAN, and a calculation can end in one that is up to 0.1 eV per atom above the lowest, with another gap and another ranking of the magnetic orders.", "r²SCAN puts the filled 5f levels of protactinium too high and the empty ones too low, so the real gap may be much wider than r²SCAN's, as it was by 1.5 to 2 eV in our tests of three dioxides.", "With spin–orbit coupling a gap in r²SCAN is usually too narrow, so it needn't be nearer the real one than the gap without.", "r²SCAN can choose the wrong magnetic order, or give one to a crystal that really has none."], "caution": "Some of these results are doubtful; see the notes after them.", "values": {"refractive_index_at_long_wavelengths": 1.44, "electronic_permittivity": 2.07, "refractive_index_at_589_nm": 1.45, "refractive_index_at_589_nm_by_polarisation": {"across c": 1.45, "along c": 1.44}, "birefringence_at_long_wavelengths": 0.01, "birefringence_at_589_nm": 0.01, "abbe_number": 96, "onset_of_direct_absorption_at_1_per_μm_eV": 6.33, "onset_above_band_gap_eV": 2.77, "onset_of_direct_absorption_at_10_per_μm_eV": 6.76, "direct_absorption_at_589_nm_per_μm": 0, "efficiency_of_an_ideal_solar_cell_0.5_μm_thick_by_direct_absorption_percent": 0.0}, "structure": {"cell": {"a": 7.409, "c": 16.551}, "sites": [["Rb", "6c", 0, 0, 0.3951], ["Mg", "9d", 0.5, 0, 0.5], ["Pa", "3a", 0, 0, 0], ["F", "18h", 0.1225, 0.8775, 0.1474], ["F", "18h", 0.169, 0.831, 0.9541]], "relaxed_in": "r²SCAN", "starting_structure": "a calculated one from the Alexandria database"}, "ground_state": {"method": "r²SCAN", "program": "dft", "energy_above_hull_meV_per_atom": 43, "magnetic_order": "ferromagnetic", "kind_of_order_is_decided_in_this_method": false}, "notes_on_the_results": {"notes": ["Every transition is moved up by 2.31 eV, which makes the least direct gap 3.57 eV, as in HSE06. That is also its band gap, to within 0.02 eV.", "The transition across r²SCAN's least direct gap, at the zone-boundary point k = (0.5, 0, 0.5), is forbidden or nearly so: its Kane energy 2|p|²/m is under 0.01 eV. No transition at that point up to 3.0 eV higher has a mean Kane energy of 1 eV.", "Direct absorption that is under 1 per μm, but can still matter in a thick piece, begins at the least direct gap of 3.57 eV.", "Some polarisation reaches 1 per μm at 6.11 eV, and each has done so by 6.70 eV. But they don't all reach it at once until 6.85 eV. By axis, it is first reached at 6.69 eV across c and 6.11 eV along c.", "Up to 11 eV, the mean ε₂, smoothed by 0.1 eV, has peaks of 0.36 at 6.8 eV and 0.83 at 9.2 eV.", "The shift exceeds the gap that it corrects, so the strength of the absorption near the edge is uncertain. Where that absorption is strong, the index is uncertain too, even at long wavelengths. In a magnet one shift for all transitions is crude, and those within an ion's own shell, which colour many such crystals, are missing. With Pa, spin–orbit coupling could lower the edge by anything from almost nothing to about 1.2 eV, and no value from this spectrum is corrected for that. If p, d or f levels of Pa form a band edge, spin–orbit coupling mixes them, which can brighten a weak or forbidden transition, though not one that parity forbids, and can shrink the spread between polarisations. r²SCAN misplaces the f levels of Pa, so the transitions from or to them are unreliable.", "The remaining notes are on the crystal's structure and ground state.", "The ground state's moments on protactinium are the spins alone, without the orbital moments that spin–orbit coupling brings. The real moments on protactinium, and their order, may be quite different, or they may vanish.", "The magnetic order is undecided, since the lowest states are too close to rank with confidence."]}, "run_times": {"this_property": ["HSE06 single point with band energies, 2 runs (18 atoms, 3×3×3 k-mesh, bands at 3 k-points, spin-polarised): 1.7 to 2.0 min each on 16 vCPUs (Intel Xeon).", "PBEsol+U single point, 2 runs (18 atoms, 16 k-points, spin-polarised): 11 to 12 s each on 4 vCPUs (Intel Xeon).", "PBEsol+U search for the lowest filling of the orbitals (18 atoms, 16 k-points, spin-polarised, light settings): 39 s on 4 vCPUs (Intel Xeon).", "r²SCAN single point with independent-particle optics, 2 runs (18 atoms, 6×6×6 k-mesh, spin-polarised): 61 s (1 k-point for the optics, 36 empty bands) and 1.8 min (68 empty bands, k·p interpolation between the k-points) on 16 vCPUs.", "Together these used 1.8 vCPU-hours."]}}